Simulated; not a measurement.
{"reaction": "Cr(Me-amd)3 + H2O → Cr(OH)(Me-amd)2 + HMe-amd", "what": "Exchange of Me-amd in tris(N,N'-dimethylacetamidinato)chromium with H2O, in the gas", "ligands": {"Me-amd": "N,N'-dimethylacetamidinato", "OH": "hydroxo"}, "about": "Each species is calculated as one uncharged molecule in vacuum, in its lowest form found, whatever its form in a real solid, liquid or vapour. Molecules are chosen to fill series, and some have never been made.", "series": ["Exchange of Me-amd in M(Me-amd)3 with H2O, in the gas", "Exchange of X in CrX3 with H2O, in the gas"], "method": {"program": "The DFT code, in Gaussian basis sets, with all electrons and scalar relativity (X2C).", "structures": "Shapes, conformers and spins were searched with the learned potential OrbMol-v2. The lowest few of each spin were then relaxed in PBE0-D3(BJ), which also gave the harmonic vibrations. That used x2c-TZVPPall on C and H, and the energies' basis on other atoms.", "energies": "Single points on those structures, each with a search for lower electronic states, in x2c-TZVPPall (quadruple zeta from K on) with added diffuse functions, and with no counterpoise correction. Open shells are unrestricted, and so is a singlet where that lowers it. Each species has the spin that is lowest in ωB97M-V, which is the main method. ωB97M(2) is a double hybrid. Its second-order term can fail badly for a partly filled d shell, above all in the first row.", "thermal_terms": "An ideal gas at 1 bar, of rigid rotors with PBE0-D3(BJ)'s unscaled harmonic vibrations. The entropy of modes under about 100 cm⁻¹ is damped by Grimme's formula. Only one conformer counts, so entropies and free energies of floppy molecules are rough. All the methods share these terms, and the spin–orbit shift.", "charges_and_bond_orders": "Intrinsic charges and spin populations come from the DFT code's own form of intrinsic atomic orbitals, and bond orders are Wiberg–Mayer indices in similar orbitals.", "spin_orbit_coupling": "Only degenerate radicals' first-order lowering is counted, from their PBE0 orbitals, or for a free atom from the DFT code's built-in PBE atom."}, "check_against_measurements": "This reaction counts as unchecked, as the check had too few cases like it. On 30 measured exchange enthalpies (nearly all the mean, per ligand, of replacing all of a centre's halides, methyls or hydrides with HF or water), ωB97M-V is off by a mean of 5 kJ/mol (11%), and passes the marks that were set beforehand.", "check_of_the_search": "Of 139 random reactions that were searched again, with 2.5 times the effort and other random starts, 0 of 263 species and 2 of 32 saddles came out over 4 kJ/mol lower. The largest fall in a barrier was 41 kJ/mol (13%). The reaction enthalpies moved by a mean of 0.1 kJ/mol (0.04%). That leaves out 1 whose repeat hadn't ended.", "products_less_reactants": {"enthalpy_at_298_K_kJ_per_mol": {"ωB97M-V": 68.8, "PBE0-D3(BJ)": 63.8, "r²SCAN-D4": 67.9, "ωB97M(2)": 72.5}, "agreement": "The 4 values agree on its sign. They span 9 kJ/mol, or 13% of ωB97M-V's.", "its_parts_kJ_per_mol": {"ωB97M-V electronic energy": 65.5, "spin–orbit shift": 0.0, "PBE0-D3(BJ) zero-point energy": 9.6, "heating to 298 K": -6.3}, "PBE0-D3(BJ)_entropy_at_298_K_J_per_mol_K": 31, "ωB97M-V_Gibbs_energy_at_1_bar_kJ_per_mol": {"298 K": 59, "500 K": 50, "700 K": 39}, "D3(BJ)_dispersion's_part_of_PBE0's_value_kJ_per_mol": 11.3}, "barrier": {"path": "One step, in the reactant's spin, in which one molecule of the co-reactant binds to the centre, and passes a hydrogen to the leaving ligand's donor atom. No other mechanism was searched, and one may be faster. Any complex of the two reactants isn't calculated here. Where a Lewis acid meets a base such as NH3 or H2O, the barrier from their complex can be higher by 100 kJ/mol or more.", "search": "It's the lowest found in 104 tries with the learned potential OrbMol-v2, refined in PBE0-D3(BJ). Only the potential's own saddle, which lies close by, was followed downhill to both sides.", "check_against_measurements": "This kind of step is unchecked, as the check had no such case. A check on 9 measured activation energies (of β-hydride elimination from alkyls of B, Al and Ga, and of the decay of SiH4, Si2H6 and GeH4) missed its marks, as only 5 gave a saddle in PBE0. With ωB97M-V added for such saddles, 9 of the same cases give one, and ωB97M-V is off by a mean of 10 kJ/mol (6.3%), and most on Si2H6, whose saddle lies under its products. Its changes between like molecules are 83% off, and too few are clear for a verdict.", "notes": ["In enthalpy the saddle lies below the separate products, so parting those takes more than this barrier."], "from_the_separate_reactants_to_the_saddle_without_tunnelling": {"enthalpy_at_298_K_kJ_per_mol": {"ωB97M-V": 22.6, "PBE0-D3(BJ)": 21.5, "r²SCAN-D4": 17.3, "ωB97M(2)": 25.1}, "agreement": "The 4 values agree on its sign. They span 8 kJ/mol, or 34% of ωB97M-V's.", "its_parts_kJ_per_mol": {"ωB97M-V electronic energy": 18.0, "spin–orbit shift": 0.0, "PBE0-D3(BJ) zero-point energy": 11.9, "heating to 298 K": -7.4}, "PBE0-D3(BJ)_entropy_at_298_K_J_per_mol_K": -174, "ωB97M-V_Gibbs_energy_at_1_bar_kJ_per_mol": {"298 K": 74, "500 K": 108, "700 K": 140}, "D3(BJ)_dispersion's_part_of_PBE0's_value_kJ_per_mol": -17.2}, "saddle_in_PBE0-D3(BJ)": {"imaginary_wavenumber_cm⁻¹": 153, "breaking": [{"bond": "O–H", "length_Å": 0.992, "order": 0.69}, {"bond": "Cr–N", "length_Å": 2.597, "order": 0.12}], "forming": [{"bond": "N–H", "length_Å": 1.724, "order": 0.15}, {"bond": "Cr–O", "length_Å": 2.643, "order": 0.1}], "moving_hydrogen's_intrinsic_charge_e": 0.36, "centre's_intrinsic_charge_e": 1.37, "atoms_Å": "Cr 0.000 0.000 0.000; C -1.389 2.789 2.367; N -0.831 1.540 1.920; C -1.358 0.398 2.293; C -2.389 0.262 3.377; N -0.946 -0.670 1.622; C -1.323 -2.001 1.999; H -2.459 2.893 2.141; H -1.261 2.960 3.444; H -0.876 3.606 1.858; H -3.346 -0.057 2.956; H -2.084 -0.506 4.090; H -2.541 1.194 3.914; H -0.919 -2.696 1.264; H -0.928 -2.289 2.982; H -2.411 -2.148 2.025; C -2.927 1.219 -0.844; N -1.530 0.943 -0.964; C -0.748 1.381 -1.924; C -1.215 2.083 -3.159; N 0.525 1.099 -1.670; C 1.543 1.131 -2.676; H -3.134 2.280 -0.657; H -3.503 0.914 -1.726; H -3.319 0.661 0.007; H -0.602 2.963 -3.356; H -2.256 2.389 -3.075; H -1.119 1.420 -4.023; H 1.476 0.286 -3.377; H 1.523 2.050 -3.273; H 2.522 1.073 -2.198; C 2.948 -1.236 0.811; N 1.659 -1.180 0.193; C 1.203 -2.002 -0.718; C 1.962 -3.120 -1.356; N -0.054 -1.690 -1.035; C -0.710 -2.128 -2.226; H 2.963 -1.929 1.661; H 3.185 -0.243 1.189; H 3.742 -1.534 0.117; H 2.235 -2.852 -2.380; H 1.346 -4.018 -1.407; H 2.871 -3.347 -0.805; H -1.784 -1.967 -2.127; H -0.380 -1.583 -3.122; H -0.552 -3.196 -2.415; O 1.686 1.774 0.997; H 0.809 1.806 1.459; H 1.529 2.193 0.146"}}, "rates": {"method": "Transition-state theory for this one path, with no tunnelling or recrossing, for a free precursor molecule in 100 Pa of the co-reactant. It's capped where the step or its reverse would outrun the collisions of hard spheres 5 Å across. Where the two bind by over about 90 kJ/mol, most of the precursor can be held as their complex, and reacts more slowly than this. It's the forward rate alone, in the high-pressure limit, so a small molecule at a reactor's pressure can be far slower, and a surface far faster. The rates aren't checked against measurements, and an error of 10 kJ/mol changes one 8-fold at 300 °C. The methods share their entropies, whose error can be tenfold too, and isn't in the spread.", "200 °C": {"log10_of_the_rate_per_s": {"ωB97M-V": -1.4, "PBE0-D3(BJ)": -1.3, "r²SCAN-D4": -0.8, "ωB97M(2)": -1.7}, "spread_across_methods_in_powers_of_ten": 0.9, "in_ωB97M-V": {"set_by": "the saddle", "ΔH_kJ_per_mol": 22, "log10_of_the_prefactor_of_exp(−ΔH/RT)_per_s": 1.1}}, "300 °C": {"log10_of_the_rate_per_s": {"ωB97M-V": -0.8, "PBE0-D3(BJ)": -0.7, "r²SCAN-D4": -0.3, "ωB97M(2)": -1.0}, "spread_across_methods_in_powers_of_ten": 0.7, "in_ωB97M-V": {"set_by": "the saddle", "ΔH_kJ_per_mol": 22, "log10_of_the_prefactor_of_exp(−ΔH/RT)_per_s": 1.2}}, "400 °C": {"log10_of_the_rate_per_s": {"ωB97M-V": -0.4, "PBE0-D3(BJ)": -0.3, "r²SCAN-D4": 0.0, "ωB97M(2)": -0.6}, "spread_across_methods_in_powers_of_ten": 0.6, "in_ωB97M-V": {"set_by": "the saddle", "ΔH_kJ_per_mol": 23, "log10_of_the_prefactor_of_exp(−ΔH/RT)_per_s": 1.4}}}, "species": [{"species": "Cr(Me-amd)3", "name": "tris(N,N'-dimethylacetamidinato)chromium", "formula": "C12H27CrN6", "spin": "quartet", "⟨S²⟩_in_ωB97M-V": 3.772, "spins_tried": ["doublet", "quartet"], "starts_relaxed": {"by the learned potential": 38, "by DFT, until clearly higher": 3}, "in_PBE0-D3(BJ)": {"bonds_to_the_centre": [{"ligand": "Me-amd", "count": 3, "binds": "by 2 of its 2 possible donor atoms", "distances_Å": {"Cr–N": [2.035, 2.038]}, "sum_of_those_bonds'_orders": 0.83, "ligand's_intrinsic_charge_e": -0.45}], "angles_degrees": {"N–Cr–N": [65, 95, 96, 101, 160]}, "centre's_charge_e": {"intrinsic": 1.35, "Bader": 1.78}, "centre's_intrinsic_spin_population": 3.0, "dipole_moment_D": 0.17, "highest_filled_level_eV": -4.94, "orbital_gap_eV": 4.65, "zero_point_energy_kJ_per_mol": 1030.0, "entropy_at_298_K_J_per_mol_K": 762, "strongest_harmonic_infrared_bands_[cm⁻¹,km/mol]": [[1270, 328], [1431, 293], [1615, 1109], [2972, 428], [2982, 350]], "atoms_Å": "Cr 0.000 0.000 0.000; C -0.013 2.545 2.089; N -0.227 1.211 1.623; C -0.882 0.277 2.286; C -1.373 0.400 3.694; N -1.042 -0.809 1.550; C -1.533 -2.046 2.066; H -0.947 3.101 2.243; H 0.556 2.588 3.027; H 0.562 3.087 1.338; H -2.450 0.225 3.736; H -0.900 -0.357 4.323; H -1.162 1.382 4.110; H -1.700 -2.735 1.238; H -0.827 -2.532 2.755; H -2.487 -1.936 2.599; C -2.922 0.916 -1.204; N -1.499 0.832 -1.098; C -0.645 1.524 -1.827; C -1.011 2.400 -2.983; N 0.598 1.337 -1.418; C 1.742 1.793 -2.140; H -3.310 1.918 -0.977; H -3.298 0.631 -2.195; H -3.365 0.230 -0.481; H -0.620 3.409 -2.833; H -2.089 2.459 -3.118; H -0.563 2.014 -3.901; H 1.899 1.247 -3.082; H 1.691 2.861 -2.388; H 2.633 1.642 -1.530; C 2.852 -0.911 1.371; N 1.764 -0.921 0.446; C 1.579 -1.832 -0.490; C 2.539 -2.928 -0.830; N 0.426 -1.656 -1.111; C 0.035 -2.392 -2.271; H 2.872 -1.797 2.020; H 2.750 -0.041 2.020; H 3.833 -0.837 0.883; H 2.857 -2.840 -1.871; H 2.053 -3.900 -0.723; H 3.420 -2.906 -0.192; H -0.991 -2.127 -2.530; H 0.658 -2.171 -3.150; H 0.063 -3.479 -2.117"}}, {"species": "H2O", "name": "water", "formula": "H2O", "smiles": "O", "spin": "singlet"}, {"species": "Cr(OH)(Me-amd)2", "name": "bis(N,N'-dimethylacetamidinato)(hydroxo)chromium", "formula": "C8H19CrN4O", "spin": "quartet", "⟨S²⟩_in_ωB97M-V": 3.774, "spins_tried": ["doublet", "quartet"], "starts_relaxed": {"by the learned potential": 38, "by DFT, until clearly higher": 3}, "in_PBE0-D3(BJ)": {"bonds_to_the_centre": [{"ligand": "OH", "count": 1, "distances_Å": {"Cr–O": 1.826}, "bond_order": 0.76, "relaxed_force_constant_N_per_m": 301, "ligand's_intrinsic_charge_e": -0.54}, {"ligand": "Me-amd", "count": 1, "binds": "by 2 of its 2 possible donor atoms", "distances_Å": {"Cr–N": [1.993, 2.054]}, "sum_of_those_bonds'_orders": 0.91, "ligand's_intrinsic_charge_e": -0.4}, {"ligand": "Me-amd", "count": 1, "binds": "by 2 of its 2 possible donor atoms", "distances_Å": {"Cr–N": [2.031, 2.036]}, "sum_of_those_bonds'_orders": 0.85, "ligand's_intrinsic_charge_e": -0.44}], "angles_degrees": {"N–Cr–N": [65, 91, 101, 103, 162], "N–Cr–O": [97, 100, 126, 142]}, "centre's_charge_e": {"intrinsic": 1.38, "Bader": 1.77}, "centre's_intrinsic_spin_population": 3.0, "dipole_moment_D": 4.18, "highest_filled_level_eV": -5.37, "orbital_gap_eV": 4.58, "zero_point_energy_kJ_per_mol": 723.6, "entropy_at_298_K_J_per_mol_K": 622, "strongest_harmonic_infrared_bands_[cm⁻¹,km/mol]": [[1270, 165], [1432, 225], [1566, 206], [1610, 690], [2993, 212]], "atoms_Å": "Cr 0.000 0.000 0.000; O -1.587 0.837 -0.340; H -1.971 0.718 -1.209; C 0.733 -2.845 1.256; N 0.279 -1.960 0.230; C 0.511 -2.140 -1.063; C 1.049 -3.409 -1.638; N 0.247 -1.047 -1.750; C 0.430 -0.931 -3.166; H 0.506 -3.893 1.031; H 0.232 -2.596 2.191; H 1.815 -2.770 1.433; H 0.915 -3.446 -2.717; H 2.118 -3.490 -1.423; H 0.559 -4.274 -1.190; H -0.180 -1.647 -3.730; H 0.125 0.067 -3.483; H 1.474 -1.065 -3.477; C 3.270 0.004 0.120; N 1.941 0.368 0.495; C 1.600 0.726 1.726; C 2.587 1.038 2.803; N 0.290 0.741 1.869; C -0.410 1.181 3.037; H 3.564 -0.988 0.494; H 3.341 -0.029 -0.968; H 4.021 0.720 0.473; H 2.100 1.458 3.681; H 3.112 0.127 3.102; H 3.339 1.742 2.443; H -0.301 0.492 3.884; H -1.472 1.245 2.799; H -0.092 2.176 3.370"}}, {"species": "HMe-amd", "name": "N,N'-dimethylacetamidine", "formula": "C4H10N2", "smiles": "CN=C(C)NC", "spin": "singlet"}], "run_times": ["search over shapes, conformers and spins, with the learned potential OrbMol-v2, 4 runs (3 to 46 atoms): 13 to 356 s each on 4 vCPUs (AMD EPYC, Intel Xeon).", "PBE0-D3(BJ) relaxations and vibrations, in the DFT code, 2 runs (33 to 46 atoms): 2,199 to 10,885 s each on 16 vCPUs (AMD EPYC).", "single points in four functionals, with PBE0's charges and bond orders, in the DFT code, 2 runs (33 to 46 atoms): 500 to 692 s each on 16 vCPUs (AMD EPYC).", "PBE0-D3(BJ) relaxations and vibrations, in the DFT code, 2 runs (3 to 16 atoms): 7 to 44 s each on 4 vCPUs (AMD EPYC).", "single points in four functionals, with PBE0's charges and bond orders, in the DFT code, 2 runs (3 to 16 atoms): 13 to 51 s each on 4 vCPUs (AMD EPYC).", "search for the saddle point, with the learned potential OrbMol-v2, 2 runs (49 atoms): 1,797 to 2,588 s each on 4 vCPUs (Intel Xeon).", "PBE0-D3(BJ) saddle search and vibrations, in the DFT code (49 atoms): 939 s on 32 vCPUs (Intel Xeon).", "single points in four functionals, with PBE0's charges and bond orders, in the DFT code (49 atoms): 490 s on 32 vCPUs (AMD EPYC)."]}